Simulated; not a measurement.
{"material": "amorphous SiO₂/largely crystalline HfO₂ with an oxide layer of 75% Li and 25% Ta", "family": "dipole layers between amorphous silica and largely crystalline hafnia", "design": {"dopant": "Ta", "codopant": "Li", "share": 75}, "added_cations_1e14_per_cm2": {"Li": 5.44, "Ta": 1.81}, "method": "Learned potentials made this structure. NEP89 quenched the two films, and PET-MAD relaxed them, and then, with every mass set to 25 u, melted the middle of the stack at 5000 K, held it at 3200 K for 4.5 ps, cooled it to 1400 K in 9 ps and then to 100 K, and relaxed it. r²SCAN at 500 eV (PAW, Γ point, dipole correction) then relaxed it for up to 12 steps, towards 0.12 eV/Å. Atoms tagged 0 stayed where the potentials put them, and those tagged 2 moved as one body. The undoped stacks' and crystalline oxides' values were calculated beforehand in the DFT code, with the same PAW files. A threshold shift is the vacuum step of a blank, which is the same stack with a layer of HfO₂, less this stack's.", "check_against_measurements": "This method missed its check: for six elements, differences between mean shifts were 0.32 V off, where 0.25 was allowed and predicting no change gives 0.44. That supports a large change's direction, and not its size. The other quantities are unchecked. No measured shift was compared for Li.", "limits": "There is no silicon channel, gate metal or fixed charge, and the layer was put at the interface by hand. The potentials have no explicit long-range electrostatics. PET-MAD's energies favour large dipoles more than r²SCAN's do, so it probably exaggerates differences between layers. The slab's free faces can set its gap. The melt's height is fixed by an assumed volume for each oxide, which the added thickness mostly repeats.", "note": "This is one small glass. Its step scatters from glass to glass by 0.6 to 1.2 V, depending on the layer, so only the mean of many is a prediction. A state's shares are as the DFT code divides it among the atoms, and another division would give other shares.", "zero_of_the_shifts": "The blank only adds HfO₂ to HfO₂, which should shift nothing, yet its vacuum step lies 0.26 ± 0.05 V from that of the stack with no layer, for an unknown cause. So the zero of these shifts is unsure by about that much, and those from the blank were mostly more negative than the measured ones.", "threshold_shift_of_all_cells_V": {"mean": -0.899, "standard_error": 0.077, "cells": 127, "mean_from_the_stack_with_no_layer": -0.644}, "r2SCAN": {"vacuum_step_hafnia_less_silica_eV": -0.662, "slab_gap_eV": 4.005, "highest_filled_state_shares": {"Si": 0.01, "O": 0.94, "Hf": 0.03, "Li": 0.0, "Ta": 0.01}, "lowest_empty_state_shares": {"Si": 0.04, "O": 0.34, "Hf": 0.0, "Li": 0.01, "Ta": 0.61}, "threshold_shift_V": 0.04, "largest_force_left_eV_per_angstrom": 0.113, "dopants": {"Li": {"effective_coordination_number": 3.29, "oxygen_bond_angstrom": 2.006, "share_of_its_oxygens_on_Si": 0.53, "share_of_its_oxygens_on_Hf": 0.71}, "Ta": {"effective_coordination_number": 4.71, "oxygen_bond_angstrom": 1.929, "share_of_its_oxygens_on_Si": 0.7, "share_of_its_oxygens_on_Hf": 0.2}}, "Si_O_Si_bridges": 39, "oxygens_on_one_Si": 18, "O_O_bonds": 0}, "structure_from_the_learned_potentials": {"cell_angstrom": [10.5, 10.5, 28.0], "elements": "Si O O Si Si O O O O Si O O O Si O Si O Si O O O O Si O Si Si Si Si O O Si O O O Si Si Si Si O O O O Si O O O Si O O O O O O O O Si O O O O O O O O O Si O Si O Si O Si O O O Hf O O Hf O Hf Hf Hf O O Hf Hf O Hf O O O Hf O Hf O O O O O Hf Hf O O Hf O Hf O O O O O O Hf Hf O O Hf O O O O O Hf O Hf O O O Hf O Hf O O O Hf Hf O O Hf O O O O O O O Li O Li O O Ta O Li Li Li Ta Li O", "tags": "0111101011101010110111000111001100110100100001010011111111011110001000012122112121212112222112111121222122111121111221221211222222122112121121211111111111111111", "positions_angstrom": [[6.169, 8.598, 8.417], [0.61, 1.868, 14.13], [9.67, 3.141, 9.599], [7.916, 9.39, 12.611], [5.238, 3.961, 13.97], [3.147, 6.063, 6.658], [10.467, 3.406, 12.005], [7.966, 6.501, 5.914], [5.332, 7.992, 9.689], [5.96, 9.992, 13.888], [5.661, 4.141, 15.476], [3.481, 0.656, 8.078], [3.857, 8.605, 17.212], [1.668, 5.991, 7.348], [6.716, 8.538, 13.385], [1.436, 3.488, 6.049], [3.795, 7.002, 11.713], [0.292, 8.256, 13.387], [7.749, 8.847, 8.608], [2.285, 2.017, 12.174], [5.135, 1.108, 10.119], [6.105, 6.98, 15.439], [9.06, 3.06, 6.394], [9.16, 4.525, 7.039], [2.323, 1.757, 8.265], [9.734, 4.204, 10.818], [7.256, 5.319, 12.222], [0.013, 6.891, 9.339], [2.502, 4.258, 5.036], [5.231, 5.897, 5.258], [8.761, 9.364, 9.746], [8.183, 4.472, 11.168], [0.892, 1.212, 8.787], [1.892, 6.64, 8.828], [4.909, 6.685, 10.557], [0.968, 0.441, 14.836], [6.396, 6.218, 6.402], [1.229, 6.973, 15.748], [6.425, 4.864, 7.339], [9.197, 1.808, 7.428], [8.615, 5.814, 15.999], [5.918, 7.503, 7.257], [6.14, 3.351, 6.762], [2.119, 2.193, 6.713], [5.834, 2.175, 7.832], [2.878, 3.021, 9.212], [3.899, 4.96, 5.685], [6.257, 6.161, 11.278], [10.445, 3.09, 5.454], [4.702, 3.563, 6.013], [8.578, 8.853, 15.426], [2.398, 4.769, 11.297], [10.366, 5.637, 10.357], [10.425, 3.336, 17.153], [4.295, 5.449, 9.63], [3.496, 4.152, 10.253], [4.634, 3.382, 11.115], [9.147, 0.443, 9.628], [7.493, 2.953, 5.879], [1.62, 4.301, 13.756], [7.779, 9.33, 11.027], [10.118, 8.395, 9.874], [1.204, 7.3, 12.453], [9.209, 6.753, 8.246], [0.376, 6.528, 6.427], [5.028, 0.92, 8.496], [7.304, 0.294, 13.246], [9.854, 1.72, 8.91], [5.696, 10.062, 7.996], [9.309, 6.097, 6.797], [1.32, 4.409, 7.408], [1.181, 2.928, 12.979], [7.362, 10.072, 21.147], [9.28, 0.926, 18.664], [2.108, 2.337, 22.912], [5.612, 3.708, 21.437], [2.566, 6.971, 14.776], [9.392, 8.803, 12.818], [3.864, 6.292, 22.54], [2.112, 8.807, 19.226], [2.112, 3.707, 21.439], [5.63, 9.874, 17.531], [9.111, 8.959, 21.44], [5.516, 10.051, 15.4], [5.615, 5.147, 22.963], [7.413, 1.896, 18.812], [0.561, 7.274, 18.813], [7.36, 7.547, 20.955], [0.364, 6.294, 22.54], [0.359, 7.546, 20.955], [9.112, 7.588, 22.913], [5.581, 8.424, 19.285], [2.262, 9.978, 17.324], [5.614, 10.397, 22.962], [4.19, 1.574, 11.985], [0.151, 0.137, 16.216], [4.253, 5.94, 17.618], [9.051, 3.442, 19.37], [2.109, 7.587, 22.915], [9.39, 6.159, 18.778], [2.111, 8.958, 21.441], [7.364, 6.293, 22.539], [3.857, 7.546, 20.956], [1.097, 8.18, 16.909], [0.362, 1.044, 22.537], [0.362, 10.071, 21.149], [0.317, 2.305, 18.813], [6.953, 5.628, 18.232], [5.696, 0.786, 19.077], [1.058, 9.663, 13.77], [0.358, 2.295, 20.953], [6.53, 4.121, 13.008], [4.172, 5.122, 13.557], [8.864, 4.587, 17.548], [7.585, 7.32, 18.915], [9.112, 10.397, 22.963], [3.855, 2.295, 20.954], [5.507, 4.385, 17.417], [0.364, 4.823, 21.15], [2.113, 10.396, 22.964], [2.1, 3.358, 19.337], [5.609, 2.338, 22.908], [2.119, 6.209, 19.183], [3.748, 7.392, 18.856], [2.115, 5.145, 22.964], [3.862, 1.044, 22.538], [9.109, 2.338, 22.909], [3.862, 4.822, 21.149], [5.61, 7.588, 22.911], [9.112, 3.709, 21.437], [7.361, 3.239, 17.339], [7.363, 1.045, 22.536], [3.861, 10.071, 21.15], [7.322, 0.545, 17.158], [3.824, 3.201, 17.238], [5.611, 8.959, 21.438], [3.791, 2.056, 18.835], [7.357, 2.298, 20.952], [5.51, 3.372, 19.277], [8.891, 9.853, 17.192], [9.113, 5.147, 22.963], [9.295, 8.709, 19.028], [7.363, 4.824, 21.147], [3.966, 0.589, 17.39], [4.642, 10.304, 12.954], [8.088, 6.257, 13.217], [1.818, 0.945, 18.578], [2.453, 4.774, 17.936], [7.258, 8.533, 17.438], [0.876, 4.075, 15.666], [2.499, 0.361, 15.374], [4.646, 2.452, 13.738], [2.624, 5.941, 12.843], [1.047, 5.683, 16.658], [4.02, 1.681, 15.724], [3.177, 9.555, 14.074], [4.315, 6.953, 15.88], [7.805, 7.148, 14.958], [6.228, 2.898, 10.233], [0.022, 7.31, 14.686]]}, "structure_after_r2SCAN": {"cell_angstrom": [10.5, 10.5, 28.0], "elements": "Si O O Si Si O O O O Si O O O Si O Si O Si O O O O Si O Si Si Si Si O O Si O O O Si Si Si Si O O O O Si O O O Si O O O O O O O O Si O O O O O O O O O Si O Si O Si O Si O O O Hf O O Hf O Hf Hf Hf O O Hf Hf O Hf O O O Hf O Hf O O O O O Hf Hf O O Hf O Hf O O O O O O Hf Hf O O Hf O O O O O Hf O Hf O O O Hf O Hf O O O Hf Hf O O Hf O O O O O O O Li O Li O O Ta O Li Li Li Ta Li O", "tags": "0111101011101010110111000111001100110100100001010011111111011110001000012122112121212112222112111121222122111121111221221211222222122112121121211111111111111111", "positions_angstrom": [[6.169, 8.598, 8.417], [0.728, 1.798, 14.085], [9.721, 3.151, 9.569], [8.059, 9.352, 12.612], [5.367, 3.928, 13.933], [3.147, 6.063, 6.658], [10.55, 3.372, 11.972], [7.966, 6.501, 5.914], [5.349, 7.985, 9.684], [6.115, 9.975, 13.854], [5.857, 4.094, 15.417], [3.481, 0.656, 8.078], [4.051, 8.476, 17.138], [1.668, 5.991, 7.348], [6.846, 8.512, 13.37], [1.436, 3.488, 6.049], [3.893, 6.959, 11.71], [0.43, 8.211, 13.359], [7.749, 8.847, 8.608], [2.371, 1.981, 12.122], [5.182, 1.087, 10.106], [6.268, 6.921, 15.41], [9.06, 3.06, 6.394], [9.16, 4.525, 7.039], [2.323, 1.757, 8.265], [9.812, 4.197, 10.801], [7.348, 5.313, 12.174], [0.042, 6.891, 9.325], [2.502, 4.258, 5.036], [5.231, 5.897, 5.258], [8.788, 9.356, 9.726], [8.268, 4.464, 11.13], [0.892, 1.212, 8.787], [1.892, 6.64, 8.828], [4.982, 6.652, 10.537], [1.133, 0.385, 14.802], [6.396, 6.218, 6.402], [1.365, 6.899, 15.704], [6.425, 4.864, 7.339], [9.197, 1.808, 7.428], [8.782, 5.744, 15.951], [5.918, 7.503, 7.257], [6.14, 3.351, 6.762], [2.119, 2.193, 6.713], [5.834, 2.175, 7.832], [2.915, 3.024, 9.18], [3.899, 4.96, 5.685], [6.355, 6.156, 11.225], [10.445, 3.09, 5.454], [4.702, 3.563, 6.013], [8.748, 8.812, 15.356], [2.469, 4.741, 11.271], [10.424, 5.637, 10.342], [10.64, 3.225, 17.085], [4.362, 5.427, 9.605], [3.56, 4.132, 10.234], [4.699, 3.354, 11.084], [9.141, 0.444, 9.612], [7.493, 2.953, 5.879], [1.728, 4.243, 13.716], [7.862, 9.285, 11.034], [10.161, 8.409, 9.822], [1.313, 7.25, 12.41], [9.209, 6.753, 8.246], [0.376, 6.528, 6.427], [5.028, 0.92, 8.496], [7.47, 0.267, 13.236], [9.854, 1.72, 8.91], [5.696, 10.062, 7.996], [9.309, 6.097, 6.797], [1.32, 4.409, 7.408], [1.267, 2.881, 12.939], [7.589, 9.937, 21.085], [9.496, 0.824, 18.602], [2.336, 2.201, 22.851], [5.84, 3.573, 21.376], [2.693, 6.914, 14.73], [9.541, 8.769, 12.772], [4.091, 6.156, 22.478], [2.335, 8.693, 19.162], [2.339, 3.571, 21.378], [5.844, 9.759, 17.489], [9.339, 8.823, 21.378], [5.674, 10.028, 15.366], [5.842, 5.011, 22.902], [7.628, 1.792, 18.746], [0.771, 7.159, 18.768], [7.588, 7.411, 20.894], [0.591, 6.158, 22.478], [0.586, 7.41, 20.894], [9.339, 7.452, 22.851], [5.804, 8.304, 19.216], [2.464, 9.871, 17.281], [5.841, 10.261, 22.901], [4.273, 1.548, 11.974], [0.331, 0.052, 16.174], [4.465, 5.816, 17.574], [9.267, 3.337, 19.299], [2.336, 7.451, 22.853], [9.603, 6.052, 18.706], [2.338, 8.822, 21.38], [7.591, 6.158, 22.477], [4.084, 7.41, 20.895], [1.266, 8.098, 16.861], [0.589, 0.908, 22.476], [0.589, 9.936, 21.088], [0.535, 2.202, 18.752], [7.17, 5.509, 18.19], [5.914, 0.667, 19.025], [1.22, 9.602, 13.741], [0.585, 2.16, 20.892], [6.62, 4.1, 12.932], [4.278, 5.074, 13.551], [9.08, 4.479, 17.479], [7.804, 7.201, 18.859], [9.339, 10.261, 22.902], [4.083, 2.16, 20.892], [5.73, 4.274, 17.367], [0.591, 4.687, 21.088], [2.34, 10.26, 22.902], [2.327, 3.247, 19.269], [5.837, 2.203, 22.847], [2.328, 6.102, 19.114], [3.965, 7.278, 18.792], [2.342, 5.01, 22.903], [4.09, 0.909, 22.476], [9.336, 2.203, 22.847], [4.09, 4.686, 21.088], [5.837, 7.452, 22.85], [9.34, 3.574, 21.376], [7.582, 3.127, 17.262], [7.59, 0.909, 22.474], [4.089, 9.936, 21.088], [7.529, 0.428, 17.12], [4.062, 3.061, 17.17], [5.839, 8.824, 21.377], [4.007, 1.936, 18.778], [7.585, 2.162, 20.891], [5.737, 3.251, 19.215], [9.103, 9.755, 17.162], [9.34, 5.011, 22.902], [9.504, 8.596, 18.996], [7.59, 4.688, 21.086], [4.164, 0.452, 17.363], [4.794, 10.287, 12.921], [8.198, 6.232, 13.174], [2.018, 0.834, 18.525], [2.67, 4.665, 17.88], [7.486, 8.409, 17.376], [1.072, 3.993, 15.621], [2.672, 0.317, 15.321], [4.768, 2.424, 13.698], [2.731, 5.896, 12.831], [1.204, 5.599, 16.601], [4.21, 1.572, 15.69], [3.357, 9.496, 14.042], [4.47, 6.849, 15.84], [7.964, 7.098, 14.937], [6.296, 2.868, 10.213], [0.156, 7.25, 14.649]]}, "run_times": ["melt and quench of 2 cells with the learned potential PET-MAD, 64 runs (160 atoms): 2,686 to 5,239 s each on 4 vCPUs (AMD EPYC, Intel Xeon).", "r²SCAN relaxation, 127 runs (160 atoms): 99 to 911 s each on 16 vCPUs (AMD EPYC, Intel Xeon).", "HSE06 single point, 3 runs (160 atoms): 622 to 738 s each on 16 vCPUs (Intel Xeon)."]}